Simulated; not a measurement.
{"formula": "CaPt2Si", "space_group": "P6_222", "property": "optical response and colour of a metal", "method": {"name": "r²SCAN", "program": "dft", "known_error": "In our tests on 21 metals, its reflectance near 633 nm missed the measured one by 4 percentage points in the median, but by 19 to 28 in copper, TiN and AuAl₂, and in an earlier test by 38 in VN."}, "notes": ["The spectrum is that of independent particles, without local fields or spin–orbit coupling. The free electrons' damping isn't calculated, but taken as 0.1 eV. The transitions between bands are smeared by 0.1 eV, and their lifetimes, which would smooth peaks and dips, are left out.", "A reflectance is a flat surface's at normal incidence, and the colour is that of its mirror reflection in daylight. They and ε are means over polarisations. The film is free-standing and has that mean ε, and the sunlight is AM1.5G. The sphere is far smaller than the wavelength, and a value for a range is a mean over photon energy. The dip is the lowest clear local minimum from 390 to 750 nm, and its place is only rough.", "The lowest plasmon is taken as the first energy at which ε₁ rises through zero with an ε₂ under 2, or under 5 if that zero is sharp. The strongest peak of energy loss can lie far higher. Over 8 eV ε₁ often grazes zero, so the plasmon can be many eV wide, and another zero could have counted. Its energy hasn't been tested against measurement."], "values": {"unscreened_plasma_energy_of_free_electrons_eV": 2.65, "polarisation_of_plasmon_and_onset": "none, as they are those of the mean ε", "lowest_plasmon_eV": 12.64, "interband_onset_eV": null, "reflectance_percent": {"450 nm": 46, "550 nm": 41, "633 nm": 43, "650 nm": 46}, "permittivity_at_633_nm": {"ε1": 0.41, "ε2": 11}, "dip_in_reflectance": {"wavelength_nm": 580, "reflectance_percent": 39}, "interband_ε2": {"0.5 eV": 36, "0.75 eV": 31, "1 eV": 28, "1.25 eV": 26, "1.5 eV": 19, "2 eV": 11, "3 eV": 12, "5 eV": 6.3}, "colour_CIELAB": {"L*": 71, "a*": 1, "b*": -5, "C*": 5}, "sunlight_absorbed_by_an_opaque_piece_percent": 48, "daylight_through_a_10_nm_film_percent": 35, "width_of_hyperbolic_range_eV": 0.0, "absorption_of_a_small_sphere_in_water_um2_per_um3": {"400 to 700 nm": 17, "700 to 1350 nm": 7.0}, "mean_interband_ε2_from_800_to_2500_nm": 27}, "structure": {"cell": {"a": 6.084, "c": 7.22}, "sites": [["Ca", "3c", 0.5, 0, 0], ["Pt", "6i", 0.1297, 0.2594, 0], ["Si", "3d", 0.5, 0, 0.5]], "relaxed_in": "r²SCAN", "starting_structure": "a calculated one, made by putting other elements into a structure from the Materials Project or the Crystallography Open Database and relaxing it with the learned potential PET-OMat"}, "ground_state": {"method": "r²SCAN", "program": "dft", "energy_above_hull_meV_per_atom": 12, "magnetic_order": "none"}, "notes_on_the_results": {"notes": ["The free electrons' plasma energy is 2.65 eV (2.6 across c and 2.7 along c). The mean ε₁ first rises through zero at 1.93 eV, but with an ε₂ of 12 that is too damped to count as a plasmon. The lowest zero that is sharp, or has little loss, is the plasmon at 12.64 eV.", "Up to 8 eV, the mean ε₂ of the transitions between bands has a local peak of 15 at 2.5 eV. It is already over 1 at 0.3 eV, the lowest energy that is looked at, so no onset is given. A clear window, in which it stays under 1 just above the plasmon, is looked for only where the plasmon lies under 5 eV.", "At 633 nm, by axis, ε is 1.1 + 11i across c and −0.98 + 12i along c. Depending on the polarisation, it reflects 42% across c and 47% along c, a contrast of 6 points by the unrounded values.", "Between 0.5 and 5 eV, a small sphere of it in water absorbs with its most prominent peak at 2.00 eV, where its cross-section for each volume is 17 μm² per μm³ and ε is −0.19 + 12i for the polarisation that absorbs most. By 5 eV that cross-section has risen further, to 60. The sphere's plasmon needs ε₁ near −3.5 and a small ε₂.", "From 4.55 eV to 5.38 eV, ε₁ is negative for one polarisation and positive for another, and that is the widest of several such stretches. But to count as hyperbolic it has to be larger in size than ε₂ in both, and no such range is 0.05 eV wide. Within that stretch it comes nearest at 5.06 eV, where ε is 0.72 + 6.4i across c and −0.73 + 6.3i along c.", "The remaining notes are on the crystal's structure and ground state.", "The crystal lies 12 meV per atom above another structure of this formula, one from our own calculations in space group Cmcm."]}, "run_times": {"this_property": ["r²SCAN single point with independent-particle optics (12 atoms, 294 k-points, 189 bands, k·p interpolation between the k-points): 2.3 min on 4 vCPUs (AMD EPYC)."]}}